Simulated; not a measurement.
{"material": "TiPt₃ on AlN(10-10)", "family": "contacts to nitride semiconductors", "design": {"semiconductor": "AlN", "face": "(10-10)", "contact": "TiPt3"}, "name": "TiPt₃ on AlN(10-10)", "semiconductor": "AlN", "semiconductor_face": "(10-10)", "contact": "TiPt3", "contact_structure": "relaxed from COD 1539263", "contact_space_group": "Pm-3m", "spin": "none, so any magnetic order is left out", "terminating_element": null, "segregated_element": null, "method": "Periodic cells of alternating semiconductor and contact, each with two interfaces and its own orientation of the contact, which takes the strain. The learned potential PET-MAD chose each cell's endings and arrangement. Our DFT code then relaxed all but the semiconductor's middle in r²SCAN (PAW, 480 eV). A barrier joins r²SCAN's Fermi level to the bulk's HSE06 band edges through the electrostatic potential in that middle, with spin–orbit coupling in the valence edge. It and the interface energy are means of the cell's two interfaces. The interface energy is against the bulk semiconductor and the strained contact, whose strain energy is the learned potential's, at the chemical potentials given, which are in the middle of any range that is left free, and against the pure element for any added atoms. That with no reservoir has each cell at the potentials that favour it least, of those that the two crystals allow. A relaxation has settled once its forces are under 0.12 eV/Å and the next step promises under 0.03 eV, or once they are under 0.35 eV/Å and two steps have gained under 0.03 eV.", "check_against_measurements": {"summary": "This method failed its comparison with measurements on such contacts. Against published electron barriers of 13 contacts on GaN and AlN, it was 1.16 eV off (root mean square), though studies of n-type and p-type layers differ by more than that among themselves. Within one study, the difference between two contacts was 1.00 eV off, which is worse than the 0.42 eV of predicting none. AlGaN₂, BN, most compounds and interface energies are unchecked. That comparison came before the search was made to favour stoichiometric faces, and a rerun of most of its cases was still worse than predicting none. The calculated gaps of GaN and AlN are 3.15 and 5.61 eV, against a measured 3.43 (Liu et al., MRS Proceedings) and 6.02 (Physical Review B 82, 075208, 2010). So these values are this method's, and aren't known to be a real contact's.", "properties": {}}, "notes": ["with one cell, the barrier is that of the arrangement found, and another search could give a different one", "every interface is clean and at 0 K; the search lets the outer 3 to 4 Å of each crystal mix, which for a reactive metal can take up most or all of the contact, as that may be only 11 Å thick", "the search is short and can miss the lowest arrangement, and the barriers have no image lowering or band bending", "the k-mesh is shifted to leave out the zone's centre, so states at a band's very edge aren't sampled; a negative barrier means that the Fermi level lies in the band, and its size is rough", "VASP supplied the band edges' small steps from the k-mesh to the true extrema, and the spin–orbit shift", "in choosing the cells, any more or less N than a stoichiometric face has was priced at whichever end of the semiconductor's range of chemical potentials favours it least"], "electron_barrier_eV": 2.99, "hole_barrier_eV": 2.62, "hse06_band_gap_eV": 5.61, "interface_energy_J_per_m2": 2.0, "interface_energy_with_no_reservoir_J_per_m2": 2.32, "values_are": "means over the cells", "cells_without_a_result": 0, "barrier_standard_error_eV": 0.27, "barrier_standard_error_is": "from the 0.27 eV by which such a contact's cells usually scatter", "chemical_potentials_against_the_elements_eV": {"Al": -1.63, "N": -1.63, "Ti": -1.84, "Pt": -0.61}, "cells": [{"contact_face": "(100)", "contact_strains_percent": [6.7, -5.8], "area_angstrom2": 61.8, "formula": "Al72N72Pt41Ti15", "electron_barrier_eV": 2.99, "hole_barrier_eV": 2.62, "interface_energy_J_per_m2": 2.0, "k_mesh": [4, 4, 1], "largest_force_eV_per_angstrom": 0.083, "relaxation_settled": true, "thickest_mixed_layer_angstrom": 0.0, "contact_atoms": 56, "contact_atoms_over_3.6_angstrom_from_the_semiconductors": 40, "structure_from_the_learned_potential": {"lattice_angstrom": [[3.106, 4.974, 0.0], [-9.318, 4.974, 0.0], [3.537, -4.018, 38.841]], "species": ["Pt", "Pt", "Pt", "Pt", "Pt", "Pt", "Pt", "Pt", "Pt", "Pt", "Pt", "Pt", "Pt", "Ti", "Ti", "Ti", "Al", "Al", "N", "Al", "N", "Al", "N", "N", "N", "Al", "Al", "Al", "N", "Al", "N", "N", "N", "Al", "N", "Al", "N", "N", "Al", "Al", "N", "N", "N", "N", "Al", "Al", "Al", "Al", "Al", "N", "Al", "N", "Al", "N", "Al", "N", "Al", "N", "Al", "N", "Al", "N", "Al", "N", "Al", "N", "Al", "N", "Al", "N", "Al", "N", "Al", "N", "Al", "N", "Al", "N", "Al", "N", "Al", "N", "Al", "N", "Al", "N", "Al", "N", "Al", "N", "Al", "N", "Al", "N", "Al", "N", "Al", "N", "Al", "N", "Al", "N", "Al", "N", "Al", "N", "Al", "N", "Al", "N", "Al", "N", "Al", "N", "Al", "N", "Al", "N", "Al", "N", "Al", "N", "Al", "N", "Al", "N", "Al", "N", "Al", "Al", "Al", "N", "N", "Al", "N", "N", "Al", "Al", "N", "Al", "N", "N", "N", "Al", "N", "N", "Al", "Al", "N", "Al", "Al", "N", "N", "N", "N", "Al", "Al", "Al", "N", "Al", "Ti", "Ti", "Ti", "Pt", "Pt", "Pt", "Pt", "Ti", "Pt", "Pt", "Pt", "Pt", "Pt", "Pt", "Pt", "Pt", "Pt", "Pt", "Pt", "Pt", "Ti", "Ti", "Ti", "Ti", "Pt", "Pt", "Pt", "Pt", "Pt", "Pt", "Pt", "Pt", "Pt", "Pt", "Pt", "Pt", "Ti", "Ti", "Ti", "Ti"], "cartesian_positions_angstrom": [[-5.57, 6.708, -15.708], [-4.704, 2.913, -15.336], [-3.246, 5.378, -15.655], [-2.42, 1.671, -15.59], [-0.919, 4.09, -15.647], [-0.123, 0.32, -15.426], [1.372, 2.825, -15.31], [-3.996, 9.007, -15.359], [0.985, 4.922, -13.574], [-7.682, 5.721, -13.381], [-1.765, 5.464, -13.341], [-2.909, 2.76, -13.204], [-4.707, 5.687, -13.345], [-6.319, 7.899, -13.191], [-0.279, 2.697, -13.113], [-3.107, 7.652, -13.182], [-9.279, 5.09, -11.277], [0.002, 5.002, -11.251], [-6.217, 8.141, -11.257], [-6.23, 5.063, -11.257], [-0.043, 3.045, -11.214], [-3.111, 4.978, -11.224], [-3.1, 8.11, -11.269], [-3.113, 3.12, -11.118], [1.561, 5.567, -10.328], [-4.656, 7.496, -10.352], [-7.765, 7.486, -10.333], [-1.559, 7.467, -10.332], [-4.668, 5.61, -10.305], [-1.591, 2.482, -10.283], [-1.542, 5.58, -10.303], [-7.754, 5.602, -10.268], [1.555, 3.091, -8.543], [1.558, 4.984, -8.512], [-4.661, 8.064, -8.552], [-4.664, 4.984, -8.508], [-4.67, 3.087, -8.538], [-1.552, 3.079, -8.509], [-1.552, 4.977, -8.503], [-7.762, 4.986, -8.491], [-3.108, 5.573, -7.626], [0.001, 5.574, -7.627], [-0.0, 0.601, -7.619], [-6.209, 5.578, -7.615], [-6.21, 7.474, -7.628], [-3.111, 7.471, -7.627], [0.005, 2.498, -7.617], [-3.116, 2.499, -7.618], [-3.106, 4.988, -5.823], [-3.108, 3.089, -5.833], [0.002, 4.988, -5.824], [0.002, 3.09, -5.832], [-6.211, 4.987, -5.82], [-3.108, 8.061, -5.837], [-0.001, 0.014, -5.821], [-6.211, 8.062, -5.839], [-4.659, 2.501, -4.931], [-1.553, 5.576, -4.931], [-1.553, 2.501, -4.931], [1.553, 5.576, -4.931], [-4.659, 7.475, -4.931], [-4.659, 5.576, -4.931], [1.553, 2.501, -4.931], [-7.765, 5.576, -4.931], [-1.553, 4.988, -3.138], [-1.553, 3.089, -3.138], [1.553, 4.988, -3.138], [1.553, 3.089, -3.138], [-4.659, 4.988, -3.138], [-4.659, 3.089, -3.138], [-7.765, 4.988, -3.138], [-4.659, 8.062, -3.138], [-3.106, 2.501, -2.242], [0.0, 5.576, -2.242], [0.0, 2.501, -2.242], [0.0, 0.602, -2.242], [-3.106, 7.475, -2.242], [-3.106, 5.576, -2.242], [-6.212, 7.475, -2.242], [-6.212, 5.576, -2.242], [0.0, 4.988, -0.448], [0.0, 3.089, -0.448], [0.0, 0.014, -0.448], [-6.212, 8.062, -0.448], [-3.106, 4.988, -0.448], [-3.106, 3.089, -0.448], [-6.212, 4.988, -0.448], [-3.106, 8.062, -0.448], [-1.553, 2.501, 0.448], [1.553, 5.576, 0.448], [1.553, 2.501, 0.448], [-7.765, 5.576, 0.448], [-4.659, 2.501, 0.448], [-1.553, 5.576, 0.448], [-4.659, 7.475, 0.448], [-4.659, 5.576, 0.448], [1.553, 4.988, 2.242], [1.553, 3.089, 2.242], [-7.765, 4.988, 2.242], [-4.659, 8.062, 2.242], [-1.553, 4.988, 2.242], [-1.553, 3.089, 2.242], [-4.659, 4.988, 2.242], [-4.659, 3.089, 2.242], [0.0, 2.501, 3.138], [0.0, 0.602, 3.138], [-6.212, 7.475, 3.138], [-6.212, 5.576, 3.138], [-3.106, 2.501, 3.138], [0.0, 5.576, 3.138], [-3.106, 7.475, 3.138], [-3.106, 5.576, 3.138], [0.0, 0.014, 4.931], [-6.212, 8.062, 4.931], [-6.212, 4.988, 4.931], [-3.106, 8.062, 4.931], [0.0, 4.988, 4.931], [0.0, 3.089, 4.931], [-3.106, 4.988, 4.931], [-3.106, 3.089, 4.931], [1.554, 2.496, 5.812], [-7.765, 5.57, 5.841], [-4.655, 7.476, 5.828], [-4.662, 5.575, 5.84], [-1.554, 2.501, 5.813], [1.554, 5.578, 5.831], [-4.661, 2.506, 5.83], [-1.553, 5.582, 5.833], [-1.553, 4.992, 7.614], [1.561, 4.984, 7.613], [-4.665, 4.989, 7.626], [-1.554, 3.096, 7.605], [1.558, 3.088, 7.602], [-7.764, 4.983, 7.631], [-4.651, 8.057, 7.642], [-4.664, 3.089, 7.648], [0.001, 2.501, 8.473], [-3.089, 2.495, 8.498], [0.009, 5.577, 8.52], [-6.22, 7.466, 8.494], [-3.108, 5.578, 8.526], [-0.002, 0.611, 8.534], [-6.215, 5.562, 8.558], [-3.105, 7.476, 8.551], [-0.003, 3.106, 10.248], [-6.227, 8.125, 10.262], [-3.149, 4.954, 10.29], [-0.001, 4.978, 10.292], [-3.075, 3.064, 10.307], [-9.305, 5.032, 10.333], [-6.208, 4.998, 10.37], [-3.098, 8.071, 10.427], [-1.583, 5.495, 11.168], [-4.654, 5.61, 11.167], [-7.745, 5.706, 11.224], [-4.732, 7.472, 11.22], [-1.48, 7.432, 11.234], [1.534, 2.662, 11.235], [1.537, 5.597, 11.264], [-1.504, 2.554, 11.282], [-1.786, 5.135, 13.069], [-8.005, 5.562, 13.141], [1.416, 5.332, 13.217], [-5.966, 8.308, 13.32], [-4.258, 5.668, 13.311], [0.038, 3.052, 13.46], [-3.722, 2.378, 13.533], [-3.169, 8.052, 13.843], [-6.444, 5.328, 15.148], [-0.285, 5.126, 15.334], [0.397, 1.304, 15.519], [-2.653, 6.267, 15.544], [-1.874, 2.67, 15.496], [-4.917, 7.639, 15.656], [1.973, 3.764, 15.648], [-4.203, 3.971, 15.58], [-4.712, 5.75, 17.533], [-0.767, 6.916, 17.438], [-0.024, 3.306, 17.466], [-5.412, 9.449, 17.526], [-2.981, 8.419, 17.311], [-2.428, 4.308, 17.549], [1.636, 5.82, 17.348], [-7.132, 6.793, 17.493], [-4.275, 3.837, 19.402], [-0.428, 5.122, 19.449], [0.39, 1.397, 19.408], [-5.11, 7.554, 19.47], [-6.614, 5.056, 19.482], [-2.74, 6.394, 19.369], [-1.962, 2.57, 19.482], [1.903, 3.881, 19.379], [-4.675, 5.628, 21.404], [-0.884, 6.977, 21.418], [0.006, 3.269, 21.364], [-5.528, 9.451, 21.311], [-3.28, 8.034, 21.481], [-2.251, 4.641, 21.414], [1.389, 5.545, 21.568], [-6.954, 7.084, 21.434]]}, "structure_relaxed_in_r2scan": {"lattice_angstrom": [[3.106, 4.974, 0.0], [-9.318, 4.974, 0.0], [3.656, -4.007, 38.707]], "species": ["Pt", "Pt", "Pt", "Pt", "Pt", "Pt", "Pt", "Pt", "Pt", "Pt", "Pt", "Pt", "Pt", "Ti", "Ti", "Ti", "Al", "Al", "N", "Al", "N", "Al", "N", "N", "N", "Al", "Al", "Al", "N", "Al", "N", "N", "N", "Al", "N", "Al", "N", "N", "Al", "Al", "N", "N", "N", "N", "Al", "Al", "Al", "Al", "Al", "N", "Al", "N", "Al", "N", "Al", "N", "Al", "N", "Al", "N", "Al", "N", "Al", "N", "Al", "N", "Al", "N", "Al", "N", "Al", "N", "Al", "N", "Al", "N", "Al", "N", "Al", "N", "Al", "N", "Al", "N", "Al", "N", "Al", "N", "Al", "N", "Al", "N", "Al", "N", "Al", "N", "Al", "N", "Al", "N", "Al", "N", "Al", "N", "Al", "N", "Al", "N", "Al", "N", "Al", "N", "Al", "N", "Al", "N", "Al", "N", "Al", "N", "Al", "N", "Al", "N", "Al", "N", "Al", "N", "Al", "Al", "Al", "N", "N", "Al", "N", "N", "Al", "Al", "N", "Al", "N", "N", "N", "Al", "N", "N", "Al", "Al", "N", "Al", "Al", "N", "N", "N", "N", "Al", "Al", "Al", "N", "Al", "Ti", "Ti", "Ti", "Pt", "Pt", "Pt", "Pt", "Ti", "Pt", "Pt", "Pt", "Pt", "Pt", "Pt", "Pt", "Pt", "Pt", "Pt", "Pt", "Pt", "Ti", "Ti", "Ti", "Ti", "Pt", "Pt", "Pt", "Pt", "Pt", "Pt", "Pt", "Pt", "Pt", "Pt", "Pt", "Pt", "Ti", "Ti", "Ti", "Ti"], "cartesian_positions_angstrom": [[-5.667, 6.538, -15.613], [-4.796, 2.814, -15.376], [-3.33, 5.242, -15.57], [-2.487, 1.593, -15.57], [-1.01, 3.963, -15.569], [-0.165, 0.268, -15.387], [1.329, 2.769, -15.397], [-4.128, 8.828, -15.296], [0.982, 4.867, -13.578], [-7.614, 5.754, -13.437], [-1.744, 5.515, -13.344], [-2.9, 2.845, -13.23], [-4.65, 5.723, -13.261], [-6.369, 8.001, -13.212], [-0.247, 2.713, -13.089], [-3.074, 7.661, -13.166], [-9.266, 5.12, -11.267], [0.002, 4.993, -11.26], [-6.202, 8.168, -11.273], [-6.256, 5.071, -11.266], [-0.054, 3.036, -11.182], [-3.086, 4.975, -11.223], [-3.092, 8.121, -11.256], [-3.105, 3.128, -11.102], [1.559, 5.565, -10.316], [-4.655, 7.51, -10.362], [-7.754, 7.503, -10.34], [-1.551, 7.471, -10.337], [-4.668, 5.626, -10.321], [-1.597, 2.475, -10.276], [-1.537, 5.588, -10.29], [-7.748, 5.621, -10.248], [1.559, 3.097, -8.534], [1.559, 4.989, -8.517], [-4.66, 8.071, -8.549], [-4.663, 4.992, -8.527], [-4.668, 3.096, -8.532], [-1.551, 3.085, -8.496], [-1.549, 4.982, -8.509], [-7.761, 4.996, -8.494], [-3.109, 5.576, -7.628], [0.003, 5.576, -7.62], [0.001, 0.604, -7.612], [-6.204, 5.581, -7.613], [-6.208, 7.478, -7.633], [-3.11, 7.476, -7.635], [0.008, 2.501, -7.621], [-3.116, 2.503, -7.621], [-3.108, 4.99, -5.83], [-3.109, 3.09, -5.827], [0.001, 4.988, -5.827], [0.003, 3.09, -5.827], [-6.21, 4.988, -5.825], [-3.108, 8.061, -5.835], [-0.001, 0.014, -5.824], [-6.211, 8.062, -5.834], [-4.659, 2.501, -4.931], [-1.553, 5.576, -4.931], [-1.553, 2.501, -4.931], [1.553, 5.576, -4.931], [-4.659, 7.475, -4.931], [-4.659, 5.576, -4.931], [1.553, 2.501, -4.931], [-7.765, 5.576, -4.931], [-1.553, 4.988, -3.138], [-1.553, 3.089, -3.138], [1.553, 4.988, -3.138], [1.553, 3.089, -3.138], [-4.659, 4.988, -3.138], [-4.659, 3.089, -3.138], [-7.765, 4.988, -3.138], [-4.659, 8.062, -3.138], [-3.106, 2.501, -2.242], [0.0, 5.576, -2.242], [0.0, 2.501, -2.242], [0.0, 0.602, -2.242], [-3.106, 7.475, -2.242], [-3.106, 5.576, -2.242], [-6.212, 7.475, -2.242], [-6.212, 5.576, -2.242], [0.0, 4.988, -0.448], [0.0, 3.089, -0.448], [0.0, 0.014, -0.448], [-6.212, 8.062, -0.448], [-3.106, 4.988, -0.448], [-3.106, 3.089, -0.448], [-6.212, 4.988, -0.448], [-3.106, 8.062, -0.448], [-1.553, 2.501, 0.448], [1.553, 5.576, 0.448], [1.553, 2.501, 0.448], [-7.765, 5.576, 0.448], [-4.659, 2.501, 0.448], [-1.553, 5.576, 0.448], [-4.659, 7.475, 0.448], [-4.659, 5.576, 0.448], [1.553, 4.988, 2.242], [1.553, 3.089, 2.242], [-7.765, 4.988, 2.242], [-4.659, 8.062, 2.242], [-1.553, 4.988, 2.242], [-1.553, 3.089, 2.242], [-4.659, 4.988, 2.242], [-4.659, 3.089, 2.242], [0.0, 2.501, 3.138], [0.0, 0.602, 3.138], [-6.212, 7.475, 3.138], [-6.212, 5.576, 3.138], [-3.106, 2.501, 3.138], [0.0, 5.576, 3.138], [-3.106, 7.475, 3.138], [-3.106, 5.576, 3.138], [0.0, 0.014, 4.931], [-6.212, 8.062, 4.931], [-6.212, 4.988, 4.931], [-3.106, 8.062, 4.931], [0.0, 4.988, 4.931], [0.0, 3.089, 4.931], [-3.106, 4.988, 4.931], [-3.106, 3.089, 4.931], [1.555, 2.499, 5.816], [-7.764, 5.573, 5.836], [-4.655, 7.48, 5.838], [-4.662, 5.578, 5.835], [-1.556, 2.504, 5.817], [1.555, 5.581, 5.824], [-4.662, 2.509, 5.838], [-1.554, 5.585, 5.827], [-1.558, 5.003, 7.62], [1.56, 4.996, 7.616], [-4.668, 5.002, 7.632], [-1.563, 3.107, 7.597], [1.559, 3.1, 7.594], [-7.764, 4.997, 7.639], [-4.651, 8.07, 7.642], [-4.668, 3.1, 7.647], [-0.003, 2.516, 8.464], [-3.094, 2.51, 8.511], [0.006, 5.594, 8.505], [-6.223, 7.491, 8.511], [-3.113, 5.591, 8.524], [-0.003, 0.627, 8.525], [-6.215, 5.584, 8.554], [-3.108, 7.492, 8.571], [-0.017, 3.133, 10.206], [-6.23, 8.163, 10.262], [-3.168, 4.963, 10.299], [-0.006, 5.002, 10.287], [-3.086, 3.073, 10.313], [-9.296, 5.066, 10.345], [-6.198, 5.027, 10.378], [-3.098, 8.101, 10.422], [-1.597, 5.502, 11.14], [-4.654, 5.657, 11.18], [-7.73, 5.771, 11.204], [-4.739, 7.526, 11.245], [-1.493, 7.433, 11.25], [1.504, 2.734, 11.216], [1.535, 5.601, 11.255], [-1.488, 2.564, 11.276], [-1.755, 5.126, 13.028], [-7.87, 5.713, 13.118], [1.434, 5.351, 13.229], [-5.767, 8.488, 13.358], [-4.262, 5.559, 13.33], [0.023, 3.055, 13.452], [-3.736, 2.281, 13.553], [-3.182, 7.999, 13.877], [-6.51, 5.146, 15.266], [-0.305, 5.048, 15.385], [0.353, 1.177, 15.476], [-2.692, 6.154, 15.553], [-1.884, 2.586, 15.469], [-5.007, 7.438, 15.631], [1.934, 3.654, 15.544], [-4.219, 3.864, 15.581], [-4.727, 5.618, 17.534], [-0.753, 6.838, 17.432], [-0.019, 3.184, 17.398], [-5.398, 9.345, 17.456], [-3.029, 8.198, 17.316], [-2.378, 4.279, 17.529], [1.582, 5.644, 17.292], [-7.104, 6.76, 17.475], [-4.269, 3.727, 19.386], [-0.417, 4.987, 19.394], [0.393, 1.301, 19.316], [-5.068, 7.487, 19.416], [-6.611, 4.974, 19.418], [-2.721, 6.28, 19.33], [-1.956, 2.469, 19.424], [1.926, 3.774, 19.303], [-4.651, 5.58, 21.312], [-0.862, 6.811, 21.353], [0.045, 3.144, 21.296], [-5.498, 9.399, 21.228], [-3.196, 8.018, 21.395], [-2.293, 4.443, 21.364], [1.444, 5.5, 21.47], [-6.951, 6.92, 21.402]]}}], "notes_on_the_results": {"notes": ["the search could add or remove atoms at the chemical potentials given, as if from a reservoir, and the interface energy includes what that gained; had the two crystals been their only source, with pure elements left over, the same cells would give 2.32 J/m², or less if those elements reacted in turn"]}, "run_times": ["structure search with the learned potential PET-MAD (200 atoms): 683 s on 16 vCPUs (Intel Xeon).", "r²SCAN relaxation in our DFT code (200 atoms): 471 s on 16 vCPUs (Intel Xeon).", "r²SCAN single point in our DFT code (200 atoms): 2,052 s on 16 vCPUs (Intel Xeon)."]}